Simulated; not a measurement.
{"formula": "La2O2Te", "space_group": "I4/mmm", "property": "vacancy", "of": {"defect": "Te vacancy", "charge": 0}, "method": {"name": "r²SCAN supercell, relaxed in a fixed cell", "program": "dft", "known_error": "In 25 pure metals the vacancy's energy was 0.3 eV from the measured one on average and up to 1.1 eV off, and five vacancies other than O's in compounds with a gap were 0.2 to 1.1 eV too low; no alloy or metallic compound was checked, and of magnetic compounds only two oxides, whose O vacancies were 0.3 and 0.9 eV too high."}, "notes": ["It is in a supercell of 60 atoms that repeats every 11.7 Å.", "In the compound the chemical potential of Te is at most its element's, and wherever it is lower, the vacancy costs less by as much.", "Only the neutral defect was calculated, though in a crystal with a gap a charged one may cost less.", "The values leave out spin–orbit coupling.", "The remaining notes are on the crystal's structure and ground state.", "The gap in r²SCAN is typically 20 to 30% too narrow, by our tests.", "With spin–orbit coupling a gap in r²SCAN is usually too narrow, so it needn't be nearer the real one than the gap without."], "values": {"formation_energy_with_its_atom_put_in_its_element_eV": 4.29, "the_same_with_no_atom_moved_eV": 4.35, "element_as": "trigonal Te (space group P3_121)", "change_of_net_moment_muB": 0.0}, "structure": {"cell": {"a": 4.131, "c": 13.159}, "sites": [["La", "4e", 0, 0, 0.3409], ["O", "4d", 0, 0.5, 0.25], ["Te", "2a", 0, 0, 0]], "relaxed_in": "r²SCAN", "starting_structure": "a measured one from the Crystallography Open Database"}, "ground_state": {"method": "r²SCAN", "program": "dft", "energy_above_hull_meV_per_atom": 0, "magnetic_order": "none"}, "notes_on_the_results": {"notes": ["Relaxing moves the nearest atoms: 8 La by 0.01 Å outwards; 8 O by 0.01 Å outwards; 4 Te by 0.11 Å inwards.", "The crystal's gap in r²SCAN is 2.46 eV, and the vacancy leaves 2.0 electrons in it, about 1.8 eV above the valence band.", "A learned potential (PET-OMat) gave DFT its first guess, and found no other low minimum by pushing the atoms around this vacancy."]}, "run_times": {"this_property": ["The learned potential PET-OMat, relaxations of a supercell with a vacancy (59 atoms, 1 defect position): 24 s on 16 vCPUs (Intel Xeon).", "r²SCAN relaxation in a fixed cell, 2 runs (8 k-points): 20 s (60 atoms, 4 steps) and 23 s (59 atoms, 7 steps) on 16 vCPUs (Intel Xeon).", "r²SCAN single point, 3 runs (59 atoms): from 20 s (16 k-points) to 70 s (8 k-points, spin-polarised) on 16 vCPUs (Intel Xeon), summing to 1.9 min.", "r²SCAN single point, 3 runs: from 3 s (5 atoms, 96 k-points) to 63 s (59 atoms, 8 k-points) on 4 vCPUs, summing to 70 s.", "Together these used 54 vCPU-minutes.", "Its runs, timed or not, include those on the perfect crystal, but not any shared ones behind its element's energy."]}}